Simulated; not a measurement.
{"formula": "SiO2", "space_group": "P3_221", "property": "point defect", "of": {"defect": "C on Si's site"}, "method": {"name": "r²SCAN supercell at one k-point, searched from several starting structures in PBEsol, corrected for its size, and set against HSE06's band edges, with the energies of the states that are stable or nearly so from a larger supercell of 162 atoms", "program": "VASP 6.6.1, with our DFT code for the band edges and the permittivity, and pydefect 0.10.1 for the correction", "known_error": "This sort of defect wasn't checked systematically, but donors' levels deeper than 0.1 eV were 0.4 eV from measured ones on average, and anion vacancies' 0.6 eV, and localised holes were up to 0.8 eV too deep; formation energies were 0.5 eV off for Schottky and Frenkel pairs, nearly all in halides, and a like calculation of neutral oxygen vacancies was 0.8 eV off; those tests had no larger supercell."}, "notes": ["Charges from +2 to −2 were calculated, in a supercell of 72 atoms whose images lie 9.8 Å apart. There, at one mean-value k-point, away from Γ, VASP relaxed 23 defect structures with PBEsol, and then, with r²SCAN, the best at each charge that the defect held. A relaxation stops, often at its first step in the second functional, once it is predicted to gain under 4 meV more in the first or 8 meV in the second, and that gain is counted. One that runs out of steps may have up to 50 meV left. The size correction (after Kumagai and Oba) uses a static permittivity of 4.4 to 4.6 by axis.", "O₂ is taken as no richer than at 1000 K and 1 bar, and all else is at 0 K.", "The remaining notes are on the crystal's structure and ground state.", "The gap in r²SCAN is typically 20 to 30% too narrow, by our tests."], "caution": "Some of these results are doubtful; see the notes after them.", "values": {"host_band_gap_eV": 7.78, "stable_charges": [1, 0, -2], "transition_levels": [{"charges": "+1/0", "above_valence_band_eV": 2.02, "below_conduction_band_eV": 5.76, "kind": "hole localised at the defect"}, {"charges": "0/-2", "above_valence_band_eV": 7.28, "below_conduction_band_eV": 0.5}], "formation_energy_with_fermi_level_at_valence_band_top_eV": {"+1": 0.15, "0": 2.17, "-1": 9.87, "-2": 16.73}, "formation_energy_with_fermi_level_in_mid_gap_eV": 2.17, "growth_for_these_energies": {"favours_the_defect": "most", "chemical_potentials_from_elements_at_0_K_eV": {"C": -1.89, "Si": -6.86}, "in_equilibrium_with": ["solid CO₂ from the Materials Project"]}, "unpaired_electrons": {"+1": 1, "0": 0, "-2": 0}, "capture_of_a_carrier": {"charge_before": 1, "captures": "electron", "zero_phonon_line_eV": 5.76, "relaxation_energy_eV": 2.75, "mean_phonon_energy_meV": 60, "huang_rhys_factor": 45.9, "classical_barrier_to_nonradiative_capture_eV": 0.82, "emission_peak_if_radiative_eV": 3.01, "emission_width_at_300_K_eV": 1.06}}, "structure": {"cell": {"a": 4.923, "c": 5.418}, "sites": [["Si", "3a", 0.4693, 0, "2/3"], ["O", "6c", 0.1448, 0.7315, 0.5483]], "relaxed_in": "r²SCAN", "starting_structure": "a measured one from the Crystallography Open Database"}, "ground_state": {"method": "r²SCAN", "program": "our DFT code", "energy_above_hull_meV_per_atom": 0, "magnetic_order": "none"}, "notes_on_the_results": {"notes": ["Aligned by the mean electrostatic potential, HSE06's valence-band top lies 0.88 eV below r²SCAN's, and its conduction-band bottom 0.30 eV above r²SCAN's, whose gap is 6.60 eV with the supercell's settings. Unless it is said below, a deep level stays put while those edges move, so its depth changes by that edge's shift.", "With r²SCAN, VASP also relaxed the states that are stable or nearly so in a larger supercell, of 162 atoms whose images lie 13.8 Å apart, and corrected them likewise. That changed their energies by −0.18 eV at +1 with the hole trapped, −0.13 eV at 0, −0.07 eV at −1 and −0.34 eV at −2. The results include those changes, while the structures, the relaxation that follows a capture and any other state's energy are the first cell's. Counting from the valence-band top, the first cell alone gave (+1/0) at 1.97 eV; (0/−2) at 7.39 eV. A still larger cell might move (0/−2) and the formation energy by up to as much again, either way.", "At the level (+1/0) the hole is localised on a single O (one with 1 C and 1 Si neighbours). Its energy is taken from the orbital that it empties, in the distorted cell with that orbital filled, since r²SCAN would spread it out, and moves with the valence-band top from r²SCAN to HSE06. The level (0/−2) takes more than one electron at once (negative U), and there the charge −1 lies 0.42 eV higher.", "At a charge of 0, it has 4 O at 1.39 Å, where Si had 4 O at 1.61 Å. At a charge of −2, it has 3 O at 1.43 Å, where Si had 4 O at 1.61 Å, and one O atom has moved 1.6 Å away from the defect's site. At a charge of +1 the defect has the localised hole. 90% of its orbital is on one O. The O's bond to C, of 1.39 Å, lengthens by 1.10 Å, and its bond to Si, of 1.64 Å, hardly changes. The O moves 0.57 Å relative to those neighbours. A bond breaks between one C and one O, which part from 1.39 to 2.49 Å.", "At a charge of +1 the defect can capture an electron from the conduction-band bottom, which frees 5.76 eV. The atoms then move, by 6.3 amu^½ Å in mass-weighted distance, and give 2.75 eV to phonons, so the emission peaks at 3.01 eV. Of that relaxation, 0.37 eV is the correction for the cell's size, mostly for the ions' polarisation beyond it. The motion and its forces are only those within the cell. By the forces that set off that motion, the phonons' mean energy is 60 meV, and so the Huang–Rhys factor is 46. That makes the band 0.96 eV wide at half its height in the cold, and 1.06 eV at 300 K. The two states' parabolas cross 0.82 eV up, which is the classical barrier to capture without light. Any error in HSE06's gap passes into these energies. Stiff modes rule the phonons' mean energy, so the Huang–Rhys factor is a lower bound. In our tests in GaN, this method's emission peaks were 0.15 to 0.9 eV too low.", "At a charge of −2 at least one starting structure didn't settle, or rearranged the whole cell, and is left out.", "Where this defect's charge is +2 or −2, an atom has left its site, or a carrier lies some way off, so the defect has no clear centre. The size correction's point charge is then put at whichever of several places, among the defect's parts, makes the correction largest. One point charge describes so extended a defect only roughly, so those energies and their levels are less sure.", "By this method a hole also traps itself in the perfect crystal, by 0.68 eV, so no more than the rest of its depth binds it to the defect.", "The size correction reaches 1.7 eV in the first supercell, so the energy at a charge of −2 is less sure. An electron that might trap itself beside it wasn't sought. Only the nearest neighbours are listed, so longer bonds may be left out. HSE06 often makes so wide a gap too narrow, by a few tenths of an eV or, in the widest, by over 2 eV, so levels may lie further from one edge or both than is given, and one just inside the true gap may be missed. The edges' error also passes into the formation energies of charged states, and of those with a shallow or localised carrier.", "At one or more charges, the potentials at the distant atoms, on which the correction for the supercell's size is aligned, disagree among themselves. So that correction is unusually uncertain there, and the values that it's likeliest to spoil aren't given."]}, "run_times": {"this_property": ["Our DFT code, r²SCAN single point (9 atoms, 5×5×5 k-mesh): 3 s on 4 vCPUs (AMD EPYC).", "Our DFT code, HSE06 single point with band energies (9 atoms, 4×4×4 k-mesh, bands at 3 k-points): 11 s on 16 vCPUs (AMD EPYC).", "Our DFT code, r²SCAN single point with band energies (9 atoms, 180 k-points, bands at 4 k-points): 4 s on 4 vCPUs (AMD EPYC).", "Our DFT code, r²SCAN DFPT Γ-point phonons, permittivity and Born charges with their ground state (9 atoms, 5×5×5 k-mesh, 5×5×5 k-mesh for the density and further k-points of its own for the field's response): 11 s on 16 vCPUs (AMD EPYC).", "pydefect, finite-size charge corrections, 32 runs: 2 to 4 s each on 4 vCPUs (AMD EPYC), summing to 90 s.", "Its runs, timed or not, include those on the perfect crystal, and any on an element, but not those behind its hull of competing phases."]}}